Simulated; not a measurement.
{"formula": "MgAl2GeO6", "space_group": "C2/c", "property": "refractive index and optical absorption", "method": {"name": "r²SCAN by independent particles, moved to HSE06's gap, without excitons, local fields, phonons or spin–orbit coupling", "program": "dft", "known_error": "In our tests on 54 crystals with direct gaps over 1.2 eV, it missed the refractive index measured below the gap by 3% on average, while Abbe numbers were about a quarter too high, and absorption near the edge was often only half the measured."}, "notes": ["The remaining notes are on the crystal's structure and ground state.", "The gap in r²SCAN is typically 20 to 30% too narrow, by our tests."], "values": {"refractive_index_at_long_wavelengths": 1.68, "electronic_permittivity": 2.81, "refractive_index_at_589_nm": 1.69, "refractive_index_at_589_nm_by_polarisation": {"at 3° from a": 1.67, "along b": 1.68, "nearly perpendicular to the ab plane": 1.73}, "birefringence_at_long_wavelengths": 0.059, "birefringence_at_589_nm": 0.061, "abbe_number": 55, "onset_of_direct_absorption_at_1_per_μm_eV": 4.74, "onset_above_band_gap_eV": 0.08, "onset_of_direct_absorption_at_10_per_μm_eV": 6.43, "direct_absorption_at_589_nm_per_μm": 0, "efficiency_of_an_ideal_solar_cell_0.5_μm_thick_by_direct_absorption_percent": 0.0}, "structure": {"cell": {"a": 8.76, "b": 10.169, "c": 5.536, "beta": 115.11}, "sites": [["Mg", "4e", 0, 0.1004, 0.25], ["Al", "8f", 0.1333, 0.4214, 0.1778], ["Ge", "4e", 0, 0.8134, 0.25], ["O", "8f", 0.1064, 0.2509, 0.0707], ["O", "8f", 0.1165, 0.4382, 0.4812], ["O", "8f", 0.1288, 0.0755, 0.6719]], "relaxed_in": "r²SCAN", "starting_structure": "a calculated one from the Alexandria database"}, "ground_state": {"method": "r²SCAN", "program": "dft", "energy_above_hull_meV_per_atom": 116, "magnetic_order": "none"}, "notes_on_the_results": {"notes": ["Every transition is moved up by 1.11 eV, which makes the least direct gap 4.66 eV, as in HSE06. That is also its band gap.", "The transition across r²SCAN's least direct gap, at Γ, is allowed: its Kane energy 2|p|²/m is 1.17 eV, as a mean over polarisations.", "Some polarisation reaches 1 per μm at 4.67 eV, and at 5.62 eV all of them do, a spread of 0.96 eV. The first polarisation lies nearly perpendicular to the bc plane and the last along b, 90° apart.", "Up to 12 eV, the mean ε₂, smoothed by 0.1 eV, has peaks of 1.1 at 7.3 eV, 1.7 at 8.7 eV and 2.8 at 11.4 eV.", "The onsets share the error of HSE06's gap. In our tests on crystals other than halides to which it gave 4 to 6 eV, HSE06 missed 14 measured band gaps by 0.4 eV on average, nearly always too narrow, and 28 edges of absorption by as much, either way."]}, "run_times": {"this_property": ["HSE06 single point with band energies (20 atoms, 24 k-points, bands at 3 k-points): 17 s on 16 vCPUs (AMD EPYC).", "r²SCAN single point with independent-particle optics (20 atoms, 80 k-points, 119 bands, k·p interpolation between the k-points): 52 s on 4 vCPUs (AMD EPYC).", "r²SCAN single point with independent-particle optics (20 atoms, 80 k-points, 1 k-point for the optics, 32 empty bands): 18 s on 4 vCPUs (AMD EPYC).", "Together these used 9.2 vCPU-minutes."]}}